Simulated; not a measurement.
{"formula": "ScMg2Sb", "space_group": "P4/mmm", "property": "Bader charges", "method": {"name": "r²SCAN, with Bader's analysis of the density", "program": "our DFT code", "known_error": "In our tests on over 100 crystals, our DFT code's and VASP's mean charges of an element differed by 0.01 e in the median, and by about 0.3 e at most, in perchlorates, where our DFT code's match a calculation with all the electrons."}, "notes": ["Sites are numbered by element in the order of the structure's list, and are given only where an element's atoms differ by 0.05 e or more.", "A range is over the atoms of one site, which the magnetic order or its distortion makes unlike.", "A Bader charge is not an oxidation state: in a salt it's usually smaller, and in an alloy it also counts how the atoms share the space.", "Our own script averages the atoms' charges, and gives any maximum of the density on a bond between two like atoms of a non-metal or metalloid to those atoms.", "Electrons between the atoms, as in an electride, count as an atom's unless the density has a maximum there.", "The values leave out spin–orbit coupling."], "caution": "The crystal's structure or ground state is in some doubt; see the notes after the results.", "structure": {"cell": {"a": 4.371, "c": 4.538}, "sites": [["Sc", "1a", 0, 0, 0], ["Mg", "2e", 0, 0.5, 0.5], ["Sb", "1c", 0.5, 0.5, 0]], "relaxed_in": "r²SCAN", "starting_structure": "a calculated one from the Alexandria database"}, "values": {"mean_charges_e": {"Sc": 1.1, "Mg": 0.79, "Sb": -2.67}, "charges_of_unlike_sites_e": {"Mg": {"from": 0.74, "to": 0.83}}, "mean_basin_volumes_Å3": {"Sc": 15.3, "Mg": 13.0, "Sb": 45.4}}, "ground_state": {"method": "r²SCAN", "program": "our DFT code", "energy_above_hull_meV_per_atom": 148, "magnetic_order": "antiferromagnetic", "kind_of_order_is_decided_in_this_method": false}, "notes_on_the_results": {"notes": ["The remaining notes are on the crystal's structure and ground state.", "The magnetic order is undecided, since the lowest states are too close to rank with confidence. Only some starts reach its moments, and DFT often gives such a metal moments that the real one lacks, so this one's may not be real."]}, "run_times": {"this_property": ["Our DFT code, r²SCAN single point with Bader charges (8 atoms, 1,458 k-points, spin-polarised): 34 s on 16 vCPUs (AMD EPYC)."]}}